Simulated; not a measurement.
{"series": "CH3* → CH2* + H* on PtSi(011)", "what_changes": "the layer that covers the face", "about": "These values are gathered from the members' own records, and the series may have further members that aren't given here. A pair of members is compared in the methods that have both. The methods disagree on it if two put it in opposite orders, each by more than any stated margin, and it's otherwise too close to tell if one is within that margin. Signs are counted likewise. A percentage is null where the mean size is within the margin. Agreement between methods doesn't show that they're right.", "quantities": [{"quantity": "the top above the reactants, in eV", "methods_and_checks": ["Plane-wave PAW DFT. rev-vdW-DF2 made the structures and vibrations, from starts that learned potentials proposed, and r²SCAN+rVV10, optB88-vdW and RPBE are single points on those structures. optB88-vdW is close kin to rev-vdW-DF2, so their agreement shows little. RPBE has no dispersion, so it binds large fragments too weakly, to the slab and to each other. A star marks what is adsorbed. Energies are electronic, with no zero-point energy unless they say so. PET-MAD ran with D3 dispersion. A covered cell keeps its whole layer, and no barrier to getting through that is counted. Against 15 barriers of small molecules on Ru, Rh, Ir and NiAl, derived from measurements (three are those of functionals that match molecular beams, one of them RPBE), the mean absolute error was 0.41 eV (46% of the mean size) in rev-vdW-DF2, 0.50 (55%) in r²SCAN+rVV10, 0.35 (39%) in optB88-vdW and 0.16 (18%) in RPBE. On average rev-vdW-DF2 put the 7 from the gas 0.56 eV (77%) too low, the 5 splittings on the surface 0.29 eV (31%) too low and the 3 recombinations 0.28 eV (22%) too high. In rev-vdW-DF2, 29 differences between them of over 0.2 eV (0.87 on average) were 58% off, and 86% had the right sign. So rev-vdW-DF2 missed our pass mark (0.2 eV and 25%, with differences under 50% off and 85% right in sign). RPBE met it. Trends between faces are barely tested. No measured case had a halogen, a precursor or a large ligand, or was on Mo or a silicide. That check is of clean faces. Among spectators only two values were checked, water's binding among O on Ru and CO's barrier to burning among O on Rh (with 0.44 of a layer, against the measured 0.5), and the mean absolute error was 0.18 eV (20% of the mean size) in rev-vdW-DF2, 0.33 (37%) in r²SCAN+rVV10, 0.18 (21%) in optB88-vdW and 0.27 (30%) in RPBE. These are too few for a pass."], "members": [{"member": "none", "rev-vdW-DF2": 1.88, "r²SCAN+rVV10": 2.0, "optB88-vdW": 1.95, "RPBE": 2.07}, {"member": "CH3*, 6 in the cell, or 3.8 a nm²", "note": "Its own record lists doubts.", "rev-vdW-DF2": 1.8, "r²SCAN+rVV10": 1.91, "optB88-vdW": 1.88, "RPBE": 2.02}, {"member": "Si*, 25 in the cell, or 15.8 a nm²", "note": "Its own record lists doubts. ", "rev-vdW-DF2": 2.27, "r²SCAN+rVV10": 2.38, "optB88-vdW": 2.36, "RPBE": 2.35}], "agreement": {"margin": 0.05, "all methods but RPBE": {"on_each_member's_sign": {"agree": 3, "disagree": 0}, "on_each_pair's_order": {"agree": 3, "disagree": 0}}, "all methods": {"on_each_member's_sign": {"agree": 3, "disagree": 0}, "on_each_pair's_order": {"agree": 2, "disagree": 0, "too_close_to_tell": 1}}, "r²SCAN+rVV10 against rev-vdW-DF2": {"on_each_member's_sign": {"agree": 3, "disagree": 0}, "on_each_pair's_order": {"agree": 3, "disagree": 0}, "mean_difference": 0.113, "mean_absolute_difference_as_percent_of_the_mean_size": 5.7, "mean_absolute_difference_in_changes_between_members_as_percent_of_their_mean_size": 2.1}, "optB88-vdW against rev-vdW-DF2": {"on_each_member's_sign": {"agree": 3, "disagree": 0}, "on_each_pair's_order": {"agree": 3, "disagree": 0}, "mean_difference": 0.08, "mean_absolute_difference_as_percent_of_the_mean_size": 4.0, "mean_absolute_difference_in_changes_between_members_as_percent_of_their_mean_size": 4.3}, "RPBE against rev-vdW-DF2": {"on_each_member's_sign": {"agree": 3, "disagree": 0}, "on_each_pair's_order": {"agree": 2, "disagree": 0, "too_close_to_tell": 1}, "mean_difference": 0.163, "mean_absolute_difference_as_percent_of_the_mean_size": 8.2, "mean_absolute_difference_in_changes_between_members_as_percent_of_their_mean_size": 29.8}}}]}